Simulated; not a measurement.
{"material": "amorphous SiO₂/largely crystalline HfO₂ with an oxide layer of Ra", "family": "dipole layers between amorphous silica and largely crystalline hafnia", "design": {"dopant": "Ra", "codopant": null, "share": 50}, "added_cations_1e14_per_cm2": {"Ra": 7.26}, "method": "Learned potentials made this structure. NEP89 quenched the two films, and PET-MAD relaxed them, and then, with every mass set to 25 u, melted the middle of the stack at 5000 K, held it at 3200 K for 4.5 ps, cooled it to 1400 K in 9 ps and then to 100 K, and relaxed it. r²SCAN at 500 eV (PAW, Γ point, dipole correction) then relaxed it for up to 12 steps, towards 0.12 eV/Å. Atoms tagged 0 stayed where the potentials put them, and those tagged 2 moved as one body. The undoped stacks' and crystalline oxides' values were calculated beforehand in the DFT code, with the same PAW files. A threshold shift is the vacuum step of a blank, which is the same stack with a layer of HfO₂, less this stack's.", "check_against_measurements": "This method missed its check: for six elements, differences between mean shifts were 0.32 V off, where 0.25 was allowed and predicting no change gives 0.44. That supports a large change's direction, and not its size. The other quantities are unchecked. No measured shift was compared for Ra.", "limits": "There is no silicon channel, gate metal or fixed charge, and the layer was put at the interface by hand. The potentials have no explicit long-range electrostatics. PET-MAD's energies favour large dipoles more than r²SCAN's do, so it probably exaggerates differences between layers. The slab's free faces can set its gap. The melt's height is fixed by an assumed volume for each oxide, which the added thickness mostly repeats.", "note": "This is one small glass. Its step scatters from glass to glass by 0.6 to 1.2 V, depending on the layer, so only the mean of many is a prediction. A state's shares are as the DFT code divides it among the atoms, and another division would give other shares.", "zero_of_the_shifts": "The blank only adds HfO₂ to HfO₂, which should shift nothing, yet its vacuum step lies 0.26 ± 0.05 V from that of the stack with no layer, for an unknown cause. So the zero of these shifts is unsure by about that much, and those from the blank were mostly more negative than the measured ones.", "threshold_shift_of_all_cells_V": {"mean": -1.057, "standard_error": 0.083, "cells": 127, "mean_from_the_stack_with_no_layer": -0.793}, "r2SCAN": {"vacuum_step_hafnia_less_silica_eV": 0.294, "slab_gap_eV": 3.449, "highest_filled_state_shares": {"O": 0.93, "Si": 0.01, "Hf": 0.03, "Ra": 0.03}, "lowest_empty_state_shares": {"O": 0.67, "Si": 0.17, "Hf": 0.01, "Ra": 0.14}, "threshold_shift_V": -1.709, "largest_force_left_eV_per_angstrom": 0.116, "dopants": {"Ra": {"effective_coordination_number": 6.2, "oxygen_bond_angstrom": 2.78, "share_of_its_oxygens_on_Si": 0.37, "share_of_its_oxygens_on_Hf": 0.71}}, "Si_O_Si_bridges": 44, "oxygens_on_one_Si": 8, "O_O_bonds": 0}, "structure_from_the_learned_potentials": {"cell_angstrom": [10.5, 10.5, 30.0], "elements": "O O O O O Si Si O Si Si Si O Si Si O O O Si O Si Si O O Si Si Si O O O O O Si O O O O O O O O Si O O O Si O O O O O O O O Si O O O Si Si O Si Si Si O Si O Si O O O O O Hf O O O Hf O Hf O O O O O O O Hf O O O Hf Hf O O O O Hf O O O O O O Hf Hf O Hf O Hf O O Hf O O Hf Hf O O Hf O Hf O Hf O Hf O Hf O O Hf O Hf O O Hf O O O O O O O Hf Hf Ra O O O Ra O Ra Ra Ra Ra Ra Ra O O O O", "tags": "1010110000001111001011010011000100110011101000010101110010110100101101102112222212121122122122212121111111122221112221122112111222121212212112111111111111111111", "positions_angstrom": [[9.37, 7.403, 10.385], [6.463, 9.793, 5.296], [8.481, 5.954, 12.366], [7.145, 3.904, 5.676], [4.467, 5.463, 11.843], [9.306, 0.794, 9.036], [5.062, 9.721, 6.134], [4.737, 3.018, 6.22], [2.286, 0.317, 6.213], [1.471, 7.931, 7.482], [6.609, 5.971, 8.569], [3.157, 4.156, 7.95], [1.36, 8.133, 12.922], [8.542, 6.048, 10.748], [1.146, 8.103, 9.088], [2.331, 9.14, 13.696], [5.326, 6.929, 8.194], [5.747, 4.28, 6.411], [2.283, 6.803, 12.398], [3.699, 2.698, 7.409], [0.02, 8.552, 10.158], [6.668, 4.092, 12.627], [3.79, 0.089, 5.577], [5.082, 4.045, 12.386], [8.681, 3.822, 6.244], [6.807, 9.943, 8.563], [1.488, 4.363, 17.469], [3.999, 7.921, 10.735], [4.597, 8.189, 6.024], [6.177, 4.528, 7.962], [0.676, 4.201, 8.588], [3.983, 1.944, 10.157], [8.748, 3.639, 7.864], [8.982, 10.395, 5.356], [0.169, 7.55, 13.83], [7.016, 6.035, 10.14], [1.889, 9.407, 6.925], [8.011, 6.479, 7.848], [9.766, 2.17, 9.784], [7.67, 0.745, 9.039], [2.185, 4.203, 9.238], [4.516, 2.015, 8.628], [4.06, 0.336, 10.609], [9.978, 0.842, 7.573], [9.97, 1.032, 5.957], [5.452, 10.163, 7.673], [8.366, 7.775, 5.534], [2.546, 2.813, 10.121], [2.732, 6.909, 7.23], [9.813, 9.966, 9.811], [0.962, 0.732, 5.349], [6.86, 6.11, 14.388], [5.717, 2.65, 16.07], [3.34, 6.478, 11.179], [9.45, 2.54, 5.597], [2.49, 1.681, 7.087], [5.325, 9.44, 12.471], [7.912, 9.303, 5.874], [4.912, 9.335, 10.936], [6.212, 9.258, 9.931], [9.066, 6.73, 6.588], [7.685, 5.042, 13.526], [4.341, 6.862, 6.885], [4.889, 5.607, 5.98], [4.484, 3.599, 15.552], [9.337, 5.275, 5.906], [9.736, 3.661, 9.125], [0.755, 8.824, 11.572], [0.046, 7.358, 6.918], [2.543, 5.554, 10.091], [9.282, 4.705, 10.263], [7.828, 9.237, 7.508], [9.536, 9.385, 23.164], [7.326, 8.028, 16.492], [6.633, 2.805, 20.515], [0.148, 0.636, 22.885], [6.867, 7.635, 24.255], [5.716, 2.385, 24.695], [4.276, 2.383, 23.175], [2.908, 9.377, 24.637], [4.208, 9.476, 21.068], [0.463, 5.886, 24.7], [3.899, 4.214, 18.784], [5.716, 5.889, 24.695], [9.606, 2.47, 21.016], [1.415, 1.63, 19.539], [6.868, 4.136, 24.26], [2.906, 5.88, 24.648], [8.286, 0.674, 19.461], [0.149, 4.134, 22.888], [9.533, 2.386, 23.167], [7.696, 7.283, 20.652], [2.87, 0.634, 22.69], [5.396, 4.133, 22.879], [2.907, 2.376, 24.654], [8.684, 3.928, 18.517], [9.534, 5.886, 23.163], [0.686, 1.634, 16.441], [0.464, 2.383, 24.704], [4.533, 10.172, 15.693], [10.254, 9.833, 18.503], [1.986, 9.352, 19.863], [6.717, 5.534, 20.14], [6.721, 0.541, 20.628], [5.121, 0.884, 17.081], [1.519, 6.832, 20.535], [8.308, 9.366, 17.544], [5.397, 7.632, 22.869], [4.279, 5.882, 23.174], [2.873, 7.621, 22.689], [8.155, 2.389, 24.632], [3.299, 7.706, 20.482], [9.339, 9.824, 15.954], [8.721, 7.679, 18.982], [1.616, 7.631, 24.274], [1.614, 4.13, 24.28], [8.124, 4.135, 22.676], [9.832, 9.331, 21.059], [2.776, 5.972, 17.501], [8.123, 0.64, 22.675], [6.864, 0.636, 24.258], [1.059, 7.164, 17.934], [3.295, 0.558, 20.086], [8.155, 9.386, 24.625], [4.98, 4.112, 20.383], [4.171, 5.856, 21.084], [10.174, 0.584, 20.139], [2.871, 4.123, 22.696], [0.465, 9.383, 24.702], [4.28, 9.382, 23.166], [9.259, 5.832, 21.004], [1.616, 0.631, 24.276], [3.994, 2.375, 21.001], [0.152, 7.636, 22.88], [8.281, 3.981, 20.403], [5.716, 9.385, 24.688], [8.156, 5.889, 24.627], [5.274, 0.631, 19.265], [8.126, 7.633, 22.673], [6.999, 0.321, 17.133], [6.854, 9.066, 20.602], [5.394, 0.635, 22.873], [1.979, 2.422, 17.539], [0.284, 8.039, 19.545], [7.018, 5.66, 17.257], [3.21, 2.631, 15.863], [4.43, 5.058, 16.202], [4.407, 3.735, 13.859], [3.642, 0.82, 13.538], [2.5, 6.764, 15.728], [1.37, 4.28, 20.462], [0.816, 5.132, 14.61], [4.643, 7.582, 14.606], [8.192, 8.588, 13.997], [8.714, 2.239, 16.382], [1.487, 9.395, 16.443], [3.233, 0.827, 17.988], [4.769, 2.772, 11.373], [3.852, 7.239, 18.61], [8.733, 4.216, 14.42]]}, "structure_after_r2SCAN": {"cell_angstrom": [10.5, 10.5, 30.0], "elements": "O O O O O Si Si O Si Si Si O Si Si O O O Si O Si Si O O Si Si Si O O O O O Si O O O O O O O O Si O O O Si O O O O O O O O Si O O O Si Si O Si Si Si O Si O Si O O O O O Hf O O O Hf O Hf O O O O O O O Hf O O O Hf Hf O O O O Hf O O O O O O Hf Hf O Hf O Hf O O Hf O O Hf Hf O O Hf O Hf O Hf O Hf O Hf O O Hf O Hf O O Hf O O O O O O O Hf Hf Ra O O O Ra O Ra Ra Ra Ra Ra Ra O O O O", "tags": "1010110000001111001011010011000100110011101000010101110010110100101101102112222212121122122122212121111111122221112221122112111222121212212112111111111111111111", "positions_angstrom": [[9.351, 7.404, 10.293], [6.463, 9.793, 5.296], [8.464, 5.99, 12.328], [7.145, 3.904, 5.676], [4.424, 5.466, 11.732], [9.294, 0.804, 9.033], [5.062, 9.721, 6.134], [4.737, 3.018, 6.22], [2.286, 0.317, 6.213], [1.471, 7.931, 7.482], [6.609, 5.971, 8.569], [3.157, 4.156, 7.95], [1.282, 8.12, 12.882], [8.542, 6.065, 10.732], [1.14, 8.123, 9.06], [2.221, 9.171, 13.61], [5.326, 6.929, 8.194], [5.747, 4.28, 6.411], [2.223, 6.815, 12.337], [3.699, 2.698, 7.409], [0.004, 8.553, 10.133], [6.628, 4.106, 12.478], [3.79, 0.089, 5.577], [5.029, 4.071, 12.325], [8.681, 3.822, 6.244], [6.807, 9.943, 8.563], [1.079, 4.421, 17.139], [3.953, 7.943, 10.656], [4.597, 8.189, 6.024], [6.177, 4.528, 7.962], [0.676, 4.201, 8.588], [3.957, 1.93, 10.15], [8.748, 3.639, 7.864], [8.982, 10.395, 5.356], [0.031, 7.572, 13.696], [7.017, 6.036, 10.121], [1.889, 9.407, 6.925], [8.011, 6.479, 7.848], [9.762, 2.174, 9.778], [7.662, 0.766, 8.994], [2.183, 4.214, 9.239], [4.516, 2.015, 8.628], [3.984, 0.325, 10.55], [9.978, 0.842, 7.573], [9.97, 1.032, 5.957], [5.452, 10.163, 7.673], [8.366, 7.775, 5.534], [2.513, 2.805, 10.084], [2.732, 6.909, 7.23], [9.782, 9.956, 9.755], [0.962, 0.732, 5.349], [6.57, 6.23, 14.091], [5.558, 2.826, 16.031], [3.303, 6.513, 11.158], [9.45, 2.54, 5.597], [2.49, 1.681, 7.087], [5.272, 9.469, 12.439], [7.912, 9.303, 5.874], [4.854, 9.35, 10.922], [6.185, 9.28, 9.913], [9.066, 6.73, 6.588], [7.51, 5.147, 13.423], [4.341, 6.862, 6.885], [4.889, 5.607, 5.98], [4.316, 3.726, 15.467], [9.337, 5.275, 5.906], [9.739, 3.669, 9.13], [0.736, 8.848, 11.51], [0.046, 7.358, 6.918], [2.498, 5.585, 10.047], [9.286, 4.714, 10.254], [7.828, 9.237, 7.508], [9.04, 9.323, 22.914], [6.934, 8.132, 16.215], [6.16, 2.746, 20.254], [-0.347, 0.573, 22.635], [6.371, 7.572, 24.005], [5.22, 2.322, 24.445], [3.781, 2.321, 22.925], [2.412, 9.314, 24.387], [3.736, 9.427, 20.836], [-0.032, 5.823, 24.45], [3.386, 3.972, 18.532], [5.221, 5.826, 24.445], [9.131, 2.409, 20.797], [0.969, 1.621, 19.297], [6.372, 4.073, 24.01], [2.411, 5.817, 24.398], [7.851, 0.608, 19.266], [-0.347, 4.071, 22.638], [9.037, 2.323, 22.917], [7.247, 7.207, 20.362], [2.375, 0.571, 22.44], [4.9, 4.071, 22.629], [2.412, 2.313, 24.404], [8.384, 3.866, 18.343], [9.039, 5.823, 22.913], [0.505, 1.732, 16.065], [-0.032, 2.32, 24.454], [4.207, 10.392, 15.568], [9.837, 9.846, 18.254], [1.542, 9.322, 19.606], [6.258, 5.464, 19.828], [6.291, 0.466, 20.422], [4.784, 1.058, 16.967], [1.063, 6.777, 20.195], [7.905, 9.434, 17.291], [4.902, 7.569, 22.619], [3.783, 5.819, 22.924], [2.378, 7.559, 22.439], [7.659, 2.326, 24.382], [2.831, 7.665, 20.234], [8.944, 9.944, 15.725], [8.278, 7.659, 18.717], [1.12, 7.568, 24.024], [1.118, 4.068, 24.03], [7.628, 4.073, 22.426], [9.391, 9.285, 20.815], [2.327, 6.032, 17.258], [7.628, 0.577, 22.425], [6.369, 0.573, 24.008], [0.61, 7.22, 17.609], [2.841, 0.529, 19.828], [7.659, 9.323, 24.375], [4.508, 4.048, 20.102], [3.686, 5.78, 20.824], [9.747, 0.544, 19.909], [2.376, 4.06, 22.446], [-0.031, 9.32, 24.452], [3.785, 9.319, 22.916], [8.777, 5.78, 20.777], [1.12, 0.569, 24.026], [3.531, 2.319, 20.778], [-0.344, 7.573, 22.63], [7.805, 3.921, 20.157], [5.22, 9.323, 24.438], [7.66, 5.826, 24.377], [4.847, 0.578, 19.078], [7.63, 7.57, 22.423], [6.613, 0.398, 16.961], [6.405, 8.993, 20.393], [4.898, 0.573, 22.623], [1.68, 2.504, 17.309], [-0.148, 8.029, 19.236], [6.914, 5.665, 16.922], [3.054, 2.738, 15.738], [4.227, 5.183, 16.095], [4.328, 3.753, 13.762], [3.361, 0.929, 13.455], [2.2, 6.766, 15.504], [0.856, 4.213, 20.228], [0.589, 5.057, 14.379], [4.49, 7.818, 14.764], [8.005, 8.634, 13.741], [8.438, 2.217, 16.173], [1.129, 9.478, 16.188], [2.843, 0.854, 17.776], [4.726, 2.766, 11.337], [3.444, 7.247, 18.397], [8.464, 4.394, 14.46]]}, "run_times": ["melt and quench of 2 cells with the learned potential PET-MAD, 64 runs (160 atoms): 1,939 to 7,159 s each on 4 vCPUs (AMD EPYC, Intel Xeon).", "r²SCAN relaxation, 127 runs (160 atoms): 325 to 2,593 s each on 16 vCPUs (AMD EPYC, Intel Xeon).", "HSE06 single point, 4 runs (160 atoms): 514 to 801 s each on 16 vCPUs (AMD EPYC, Intel Xeon)."]}